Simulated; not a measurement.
{"material": "amorphous Si₅₂Al₃₇B₁₁ oxynitride with 52% N", "family": "silicate glasses and oxynitrides", "design": {"base": "Si", "second": "B", "second_percent": 11, "third": "Al", "third_percent": 37, "fourth": null, "fourth_percent": 0, "nitrogen": 52}, "nominal_atomic_percent": {"Al": 15.44, "B": 4.59, "N": 30.3, "O": 27.97, "Si": 21.7}, "method": "One cell of this glass, which learned potentials quenched from the melt and DFT then relaxed. One cell's values scatter about the glass's. Springs kept the hot anions from pairing. So fast a quench leaves more disorder than a real glass has, and the composition may really crystallise or unmix. VASP then calculated the cells in r²SCAN+rVV10 at one k-point, without spin. A cell counts as relaxed if no force is over 0.15 eV/Å. A learned potential proposes how the ions follow a strain or a field, and directions in which it slides are pinned. That can leave one cell's modulus a fifth too high. The moduli are Voigt's averages, an upper bound. Neighbours are counted within 1.32 times the cation's usual distance to its three nearest anions, and their means are over the cations. The mean bond length averages each kind of bond's median. The formation energy is from the elements' crystals and molecules, whose runs had their own cutoff and k-meshes, with no correction. The electrons' responses are plain r²SCAN's. The spectrum is of independent electrons on a finer mesh, with the empty bands raised by HSE06's shift. Tauc's line is fitted where α is 30,000 to 200,000 per cm, and no gap is given where it ends well below the cells' lowest transitions. The index is at 633 nm, from ε∞ in a finite field, with that spectrum's dispersion.", "check_against_measurements": {"summary": "Against measurements on dense films and bulk glasses of oxides and oxynitrides, this method's mean error, and its root-mean-square error in a change, were: density 1% low and 5% (45 cases); Young's modulus 18% low and 21% (29 cases); index 1% high and 3% (34 cases); dielectric constant κ 3% low and 37% (76 cases); Tauc gap 13% low and 23% (31 cases, and 1 with no value). Over amorphous materials of all sorts, they were 1% high and 2% for 50 bond lengths, and 1% high and 13% for 53 coordination numbers. No formation energy or thermal conductivity was compared.", "properties": {"density": {"bar": "met", "least_change_taken_as_resolved": "12%"}, "Young's modulus": {"bar": "missed, with an error in a change of 21% (23% among films), against a bar of 11% and 64% for predicting no change", "least_change_taken_as_resolved": "26%"}, "refractive index": {"bar": "missed, with an error in a change of 4.1% among films, against a bar of 3.5% and 19% for predicting no change", "least_change_taken_as_resolved": "7%"}, "dielectric constant κ": {"bar": "missed, with an error in a change of 37% (45% among films), against a bar of 15% and 90% for predicting no change", "least_change_taken_as_resolved": "57%"}, "Tauc gap": {"bar": "missed, with an error in a change of 23%, against a bar of 9% and 39% for predicting no change", "least_change_taken_as_resolved": "26%"}, "mean bond length": {"bar": "missed, with an error in a change of 2.7% among films, against a bar of 2% and 22% for predicting no change", "least_change_taken_as_resolved": "4%"}, "mean coordination number": {"bar": "missed, with an error in a change of 13% (15% among films), against a bar of 10% and 69% for predicting no change", "least_change_taken_as_resolved": "17%"}}}, "caution": "Some of these results are doubtful; see the notes after them.", "atoms_in_the_cell": {"Al": 15, "B": 4, "N": 29, "O": 27, "Si": 21}, "density_g_per_cm3": 2.91, "youngs_modulus_gpa": 178.801, "mean_coordination": 3.975, "mean_bond_length_angstrom": 1.741, "formation_energy_ev_per_atom": -1.989, "static_dielectric_constant": 8.133, "refractive_index": 1.833, "tauc_gap_ev": 5.028, "bulk_modulus_gpa": 110.392, "shear_modulus_gpa": 72.68, "electronic_dielectric_constant": 3.286, "hse06_gap_between_levels_at_gamma_ev": 4.587, "failures": [], "structure_from_the_learned_potential": {"cubic_cell_side_angstrom": 10.247, "positions_angstrom": {"Al": [[8.634, 7.789, 5.341], [4.66, 5.668, 7.642], [6.481, 2.246, 5.454], [2.178, 9.826, 1.142], [2.055, 0.982, 6.465], [1.652, 2.79, 8.739], [9.775, 4.725, 9.032], [0.446, 2.172, 3.973], [1.8, 4.596, 3.255], [5.608, 0.094, 0.295], [3.884, 4.471, 9.911], [4.66, 5.352, 4.374], [4.746, 2.296, 7.696], [8.231, 8.854, 1.743], [3.56, 7.774, 10.031]], "B": [[0.979, 4.49, 6.298], [7.571, 1.205, 7.384], [5.924, 7.528, 6.256], [7.144, 6.036, 2.508]], "N": [[1.219, 1.036, 0.42], [2.938, 1.595, 7.965], [3.225, 6.61, 4.11], [7.836, 7.572, 8.623], [1.172, 3.026, 2.53], [3.25, 6.055, 8.933], [6.829, 8.294, 5.478], [0.355, 6.392, 9.173], [2.059, 9.078, 2.957], [1.998, 7.116, 6.772], [6.208, 6.254, 6.864], [5.071, 4.021, 8.465], [5.898, 5.893, 3.226], [9.74, 9.955, 1.981], [3.795, 7.229, 1.542], [8.073, 4.75, 8.339], [0.105, 0.408, 4.552], [2.611, 3.293, 10.204], [9.328, 7.409, 1.217], [8.442, 5.558, 3.056], [9.779, 9.277, 9.512], [1.27, 4.933, 5.088], [1.2, 6.147, 2.454], [1.061, 4.38, 7.651], [9.781, 7.918, 3.909], [6.748, 6.595, 1.156], [6.664, 2.327, 7.396], [2.753, 9.74, 5.68], [3.794, 9.87, 0.313]], "O": [[6.895, 3.66, 4.561], [7.027, 3.203, 10.103], [1.698, 8.27, 0.299], [8.902, 6.428, 6.368], [6.237, 1.273, 1.361], [4.721, 4.769, 1.102], [3.055, 9.097, 8.265], [0.459, 1.051, 7.168], [6.291, 0.699, 4.742], [3.505, 1.132, 3.594], [1.988, 2.3, 5.226], [7.192, 9.106, 3.047], [4.588, 7.915, 6.497], [5.253, 7.596, 9.414], [4.702, 9.078, 3.849], [6.973, 9.129, 0.372], [8.075, 2.979, 2.288], [4.596, 2.447, 5.762], [8.336, 1.26, 6.227], [8.654, 1.347, 0.244], [5.123, 0.773, 8.833], [7.672, 0.156, 8.225], [9.455, 3.268, 4.483], [3.841, 5.235, 6.066], [0.155, 3.295, 9.895], [3.576, 3.908, 3.775], [9.287, 9.094, 6.68]], "Si": [[9.797, 6.636, 2.662], [5.127, 6.188, 1.708], [7.491, 2.201, 1.016], [3.491, 2.46, 4.53], [0.241, 9.389, 3.392], [0.137, 7.75, 10.197], [2.487, 6.099, 5.5], [8.623, 9.055, 8.302], [9.903, 0.353, 0.432], [6.75, 7.582, 10.0], [1.34, 2.727, 0.889], [2.542, 7.243, 2.673], [1.716, 6.118, 8.219], [3.293, 9.801, 4.057], [6.258, 9.409, 4.287], [9.697, 0.372, 6.099], [8.227, 3.902, 3.638], [3.552, 0.283, 8.98], [7.78, 6.202, 7.499], [6.785, 3.657, 8.589], [3.102, 8.475, 6.737]]}}, "structure_relaxed_by_dft": {"cubic_cell_side_angstrom": 10.23, "positions_angstrom": {"Al": [[8.622, 7.773, 5.325], [4.656, 5.686, 7.637], [6.485, 2.234, 5.46], [2.189, 9.794, 1.146], [2.039, 0.986, 6.463], [1.659, 2.834, 8.708], [9.76, 4.71, 9.008], [0.442, 2.178, 3.968], [1.809, 4.59, 3.242], [5.606, 0.105, 0.29], [3.874, 4.471, 9.903], [4.669, 5.333, 4.387], [4.737, 2.303, 7.691], [8.203, 8.829, 1.729], [3.547, 7.755, 9.997]], "B": [[0.949, 4.463, 6.254], [7.554, 1.204, 7.382], [5.919, 7.516, 6.242], [7.136, 6.019, 2.506]], "N": [[1.233, 1.01, 0.44], [2.923, 1.608, 7.959], [3.232, 6.6, 4.101], [7.825, 7.552, 8.596], [1.174, 3.018, 2.526], [3.233, 6.045, 8.916], [6.818, 8.29, 5.466], [0.346, 6.379, 9.15], [2.051, 9.065, 2.953], [1.986, 7.118, 6.753], [6.203, 6.233, 6.829], [5.061, 4.03, 8.458], [5.894, 5.891, 3.228], [9.701, 9.931, 1.974], [3.793, 7.223, 1.532], [8.057, 4.741, 8.331], [0.103, 0.412, 4.533], [2.629, 3.268, 10.192], [9.306, 7.39, 1.21], [8.437, 5.538, 3.05], [9.763, 9.26, 9.491], [1.272, 4.935, 5.065], [1.204, 6.14, 2.441], [1.055, 4.375, 7.614], [9.763, 7.902, 3.897], [6.74, 6.581, 1.149], [6.661, 2.331, 7.402], [2.754, 9.736, 5.677], [3.801, 9.847, 0.316]], "O": [[6.869, 3.657, 4.56], [7.01, 3.211, 10.112], [1.7, 8.249, 0.295], [8.894, 6.404, 6.341], [6.237, 1.26, 1.377], [4.715, 4.758, 1.109], [3.049, 9.09, 8.263], [0.438, 1.047, 7.151], [6.255, 0.699, 4.736], [3.499, 1.134, 3.591], [1.983, 2.302, 5.225], [7.165, 9.089, 3.028], [4.58, 7.901, 6.512], [5.242, 7.547, 9.381], [4.685, 9.053, 3.836], [6.957, 9.11, 0.356], [8.081, 2.958, 2.308], [4.588, 2.442, 5.77], [8.299, 1.253, 6.201], [8.65, 1.355, 0.238], [5.112, 0.789, 8.819], [7.657, 0.147, 8.211], [9.437, 3.267, 4.512], [3.831, 5.228, 6.069], [0.176, 3.285, 9.863], [3.587, 3.901, 3.77], [9.267, 9.074, 6.659]], "Si": [[9.784, 6.623, 2.655], [5.121, 6.181, 1.712], [7.488, 2.195, 1.027], [3.494, 2.46, 4.531], [0.23, 9.373, 3.377], [0.135, 7.732, 10.175], [2.484, 6.093, 5.488], [8.609, 9.033, 8.283], [9.891, 0.348, 0.43], [6.741, 7.556, 9.97], [1.357, 2.7, 0.888], [2.546, 7.229, 2.667], [1.705, 6.116, 8.191], [3.281, 9.786, 4.052], [6.239, 9.392, 4.277], [9.667, 0.372, 6.072], [8.213, 3.9, 3.649], [3.532, 0.301, 8.981], [7.769, 6.18, 7.473], [6.768, 3.656, 8.595], [3.096, 8.468, 6.733]]}}, "notes_on_the_results": {"known_limit": "Over the 6 cells of amorphous Si₅₂Al₃₇B₁₁ oxynitride with 52% N, 2 of the 27 B atoms have only two neighbours. The learned potential's fast quench often leaves such atoms, so boron's coordination here, and the properties that depend on it, needn't be a real glass's."}, "run_times": ["melt and quench on the learned potential PET-MAD-S 1.6 (with VASP's single points, to correct its pressure), 6 runs (96 to 103 atoms): 4,778 to 7,759 s each on 4 vCPUs (AMD EPYC).", "r²SCAN+rVV10 relaxation in VASP, 6 runs (96 to 103 atoms): 188 to 385 s each on 16 vCPUs (AMD EPYC).", "r²SCAN response to a field in VASP, 4 runs (96 to 103 atoms): 545 to 1,061 s each on 16 vCPUs (AMD EPYC, Intel Xeon).", "r²SCAN+rVV10 force constants in VASP, 4 runs (96 to 103 atoms): 303 to 514 s each on 16 vCPUs (AMD EPYC).", "r²SCAN+rVV10 elastic constants in VASP, 6 runs (96 to 103 atoms): 503 to 892 s each on 16 vCPUs (AMD EPYC, Intel Xeon).", "HSE06 levels in VASP, 4 runs (96 to 103 atoms): 92 to 138 s each on 16 vCPUs (AMD EPYC).", "r²SCAN optical spectrum in VASP, 4 runs (96 to 103 atoms): 330 to 595 s each on 16 vCPUs (AMD EPYC)."]}